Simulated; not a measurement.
{"formula": "BaMn2FeSi2O9", "space_group": "C2", "property": "Bader charges", "method": {"name": "r²SCAN+U (U = 1.7 eV on Mn and 2.5 eV on Fe), with Bader's analysis of the density", "program": "our DFT code", "known_error": "In our tests on over 100 crystals, our DFT code's and VASP's mean charges of an element differed by 0.01 e in the median, and by about 0.3 e at most, in perchlorates, where our DFT code's match a calculation with all the electrons."}, "notes": ["Sites are numbered by element in the order of the structure's list, and are given only where an element's atoms differ by 0.05 e or more.", "A Bader charge is not an oxidation state: in a salt it's usually smaller, and in an alloy it also counts how the atoms share the space.", "Our own script averages the atoms' charges, and gives any maximum of the density on a bond between two like atoms of a non-metal or metalloid to those atoms.", "The remaining notes are on the crystal's structure and ground state.", "In our tests on oxides, the gap in r²SCAN with a U missed measured ones by 0.5 eV on average, and was about as often too wide as too narrow.", "r²SCAN+U can choose the wrong magnetic order, or give one to a crystal that really has none.", "With a U, an order of the d orbitals can distort a crystal far more than it really does."], "structure": {"cell": {"a": 20.264, "b": 6.947, "c": 5.396, "beta": 96.05}, "sites": [["Ba", "4c", 0.2188, 0, 0.2377], ["Mn", "2a", 0, 0.251, 0], ["Mn", "2a", 0, 0.7813, 0], ["Mn", "2b", 0, 0.0321, 0.5], ["Mn", "2b", 0, 0.5109, 0.5], ["Fe", "4c", 0.1407, 0.4959, 0.2068], ["Si", "4c", 0.134, 0.7786, 0.7036], ["Si", "4c", 0.1392, 0.2313, 0.703], ["O", "4c", 0.042, 0.04, 0.203], ["O", "4c", 0.0483, 0.4794, 0.1793], ["O", "4c", 0.0533, 0.7738, 0.6735], ["O", "4c", 0.0592, 0.2565, 0.671], ["O", "4c", 0.1601, 0.0028, 0.713], ["O", "4c", 0.166, 0.6908, 0.4678], ["O", "4c", 0.1658, 0.6924, 0.9667], ["O", "4c", 0.1731, 0.3122, 0.9665], ["O", "4c", 0.1752, 0.3126, 0.4718]], "relaxed_in": "r²SCAN+U (U = 1.7 eV on Mn and 2.5 eV on Fe)", "starting_structure": "a calculated one from the Alexandria database"}, "values": {"mean_charges_e": {"Ba": 1.66, "Mn": 1.7, "Fe": 1.92, "Si": 3.32, "O": -1.51}, "charges_of_unlike_sites_e": {"Mn1": 1.82, "Mn2": 1.56, "Mn3": 1.84, "Mn4": 1.58, "O1": -1.2, "O2": -1.28, "O3": -1.59, "O4": -1.57, "O5": -1.7, "O6": -1.57, "O7": -1.57, "O8": -1.56, "O9": -1.56}, "mean_basin_volumes_Å3": {"Ba": 23.2, "Mn": 9.7, "Fe": 8.8, "Si": 2.8, "O": 14.7}}, "ground_state": {"method": "r²SCAN+U", "program": "our DFT code", "energy_above_hull_meV_per_atom": 12, "magnetic_order": "ferrimagnetic"}, "notes_on_the_results": {"notes": ["The remaining notes are on the crystal's structure and ground state.", "The crystal's relaxation began in space group C2/m with 30 atoms in the primitive cell, and didn't keep that symmetry."]}, "run_times": {"this_property": ["Our DFT code, r²SCAN+U single point with Bader charges (30 atoms, 120 k-points, spin-polarised): 1.9 min on 16 vCPUs (AMD EPYC)."]}}